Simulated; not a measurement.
{"material": "amorphous Fe₇₆B₂₄", "nominal_atomic_percent": {"B": 24.0, "Fe": 76.0}, "how_its_cells_were_made": "The learned potential PET-OMat-S 1.0 cooled 4 melts of about 100 atoms (starting temperature 2300 to 2600 K) at 63 to 71 K/ps, with its pressure corrected to DFT's, to 45% of their starting temperature, and then to 300 K in a few ps. VASP, in r²SCAN at one k-point, with collinear spin from a ferromagnetic start, then relaxed each glass's atoms and volume at 0 K. So fast a quench leaves more disorder than a real glass has, and the composition may really crystallise or unmix.", "cell": "Number 2 of 4. One cell's values scatter about the glass's.", "atoms_in_the_cell": {"B": 24, "Fe": 76}, "structure": {"method": "A learned potential's quench, relaxed in r²SCAN by VASP.", "cubic_cell_side_angstrom": 10.11, "positions_angstrom": {"B": [[4.7, 6.65, 2.06], [4.57, 0.14, 0.51], [8.24, 5.84, 3.63], [7.48, 2.71, 9.46], [9.53, 5.63, 9.92], [2.41, 5.44, 4.72], [8.82, 7.31, 2.86], [1.95, 3.47, 9.83], [10.02, 1.96, 7.92], [6.38, 7.61, 8.17], [6.91, 6.09, 4.82], [2.25, 1.33, 2.79], [7.26, 9.23, 5.2], [6.0, 9.95, 6.21], [5.07, 3.46, 7.44], [2.27, 0.14, 7.42], [1.68, 8.54, 1.74], [1.75, 9.5, 8.94], [5.32, 2.98, 1.55], [9.6, 2.45, 1.83], [5.56, 9.2, 7.63], [8.59, 9.32, 9.26], [7.42, 3.08, 5.15], [2.98, 6.36, 8.31]], "Fe": [[8.6, 1.78, 3.56], [5.47, 10.0, 4.21], [3.78, 2.09, 9.94], [8.61, 4.89, 5.48], [0.6, 4.55, 1.46], [6.1, 7.09, 0.38], [5.88, 7.66, 5.84], [5.78, 5.0, 1.55], [3.84, 6.42, 6.29], [2.22, 8.15, 7.37], [2.48, 6.47, 2.41], [3.4, 4.03, 1.25], [9.64, 3.22, 9.71], [6.57, 7.22, 2.98], [1.38, 1.72, 6.42], [6.41, 1.71, 2.99], [8.31, 7.57, 4.85], [7.82, 8.98, 7.27], [5.9, 1.33, 7.97], [3.83, 9.95, 8.78], [5.43, 2.19, 5.68], [3.93, 9.37, 6.14], [0.2, 7.59, 8.59], [3.42, 3.89, 5.89], [0.38, 8.38, 3.43], [3.94, 6.01, 0.11], [0.33, 0.36, 2.33], [1.22, 3.58, 7.83], [0.23, 7.02, 1.24], [0.95, 4.02, 5.39], [6.86, 4.26, 3.54], [5.58, 3.67, 9.58], [2.27, 7.78, 9.95], [9.41, 9.96, 5.24], [8.23, 8.42, 1.18], [1.45, 5.48, 9.51], [4.41, 7.95, 3.81], [8.28, 1.12, 8.47], [9.52, 5.18, 7.81], [7.27, 3.42, 7.38], [2.71, 9.5, 3.3], [5.91, 4.63, 5.77], [3.99, 8.4, 1.27], [9.43, 3.93, 3.41], [7.69, 3.27, 1.39], [6.05, 9.52, 1.87], [1.56, 5.8, 6.8], [7.51, 1.11, 5.74], [0.06, 7.66, 6.14], [8.15, 7.21, 9.26], [8.21, 5.76, 1.51], [4.17, 1.31, 2.18], [1.6, 1.49, 8.99], [0.35, 6.02, 3.91], [9.28, 2.54, 6.05], [0.09, 9.92, 7.64], [5.44, 5.6, 7.99], [4.56, 3.32, 3.56], [2.19, 3.82, 3.34], [0.79, 1.84, 4.12], [2.25, 7.48, 4.85], [0.23, 9.34, 0.23], [7.61, 4.85, 9.44], [3.23, 1.53, 4.65], [1.63, 9.69, 5.46], [1.42, 2.3, 1.27], [7.6, 6.35, 7.0], [8.0, 9.57, 3.31], [6.45, 9.33, 9.54], [6.11, 1.46, 0.4], [2.45, 0.15, 0.83], [8.33, 0.81, 0.96], [3.39, 4.29, 8.47], [4.43, 5.62, 3.93], [4.45, 7.76, 8.56], [3.57, 1.89, 7.33]]}}, "density": {"method": "The volume that VASP's r²SCAN gave after the learned potential's quench.", "known_error": "Against 31 measured amorphous metals it was 3% high on average, and its root-mean-square error in a change was 9%.", "g_per_cm3": 7.24}}